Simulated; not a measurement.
{"material": "amorphous Ti₄₄Sc₃₁Ta₂₅ oxide", "family": "amorphous high-κ oxides", "design": {"base": "Ti", "second": "Sc", "second_percent": 31, "third": "Ta", "third_percent": 25, "fourth": null, "fourth_percent": 0, "nitrogen": 0}, "nominal_atomic_percent": {"O": 66.33, "Sc": 10.44, "Ta": 8.42, "Ti": 14.81}, "method": "One cell of this glass, which learned potentials quenched from the melt and DFT then relaxed. One cell's values scatter about the glass's. Springs kept the hot anions from pairing. So fast a quench leaves more disorder than a real glass has, and the composition may really crystallise or unmix. VASP then calculated the cells in r²SCAN+rVV10 at one k-point, without spin. A cell counts as relaxed if no force is over 0.15 eV/Å. A learned potential proposes how the ions follow a strain or a field, and directions in which it slides are pinned. That can leave one cell's modulus a fifth too high. The moduli are Voigt's averages, an upper bound. Neighbours are counted within 1.32 times the cation's usual distance to its three nearest anions, and their means are over the cations. The mean bond length averages each kind of bond's median. The formation energy is from the elements' crystals and molecules, whose runs had their own cutoff and k-meshes, with no correction. The electrons' responses are plain r²SCAN's. The spectrum is of independent electrons on a finer mesh, with the empty bands raised by HSE06's shift. Tauc's line is fitted where α is 30,000 to 200,000 per cm, and no gap is given where it ends well below the cells' lowest transitions. The index is at 633 nm, from ε∞ in a finite field, with that spectrum's dispersion.", "check_against_measurements": {"summary": "Against measurements on dense films and bulk glasses of oxides and oxynitrides, this method's mean error, and its root-mean-square error in a change, were: density 1% low and 5% (45 cases); Young's modulus 18% low and 21% (29 cases); index 1% high and 3% (34 cases); dielectric constant κ 3% low and 37% (76 cases); Tauc gap 13% low and 23% (31 cases, and 1 with no value). Over amorphous materials of all sorts, they were 1% high and 2% for 50 bond lengths, and 1% high and 13% for 53 coordination numbers. No formation energy or thermal conductivity was compared.", "properties": {"density": {"bar": "met", "least_change_taken_as_resolved": "12%"}, "Young's modulus": {"bar": "missed, with an error in a change of 21% (23% among films), against a bar of 11% and 64% for predicting no change", "least_change_taken_as_resolved": "26%"}, "refractive index": {"bar": "missed, with an error in a change of 4.1% among films, against a bar of 3.5% and 19% for predicting no change", "least_change_taken_as_resolved": "7%"}, "dielectric constant κ": {"bar": "missed, with an error in a change of 37% (45% among films), against a bar of 15% and 90% for predicting no change", "least_change_taken_as_resolved": "57%"}, "Tauc gap": {"bar": "missed, with an error in a change of 23%, against a bar of 9% and 39% for predicting no change", "least_change_taken_as_resolved": "26%"}, "mean bond length": {"bar": "missed, with an error in a change of 2.7% among films, against a bar of 2% and 22% for predicting no change", "least_change_taken_as_resolved": "4%"}, "mean coordination number": {"bar": "missed, with an error in a change of 13% (15% among films), against a bar of 10% and 69% for predicting no change", "least_change_taken_as_resolved": "17%"}}}, "atoms_in_the_cell": {"O": 65, "Sc": 10, "Ta": 8, "Ti": 15}, "density_g_per_cm3": 5.235, "youngs_modulus_gpa": 118.18, "mean_coordination": 5.818, "mean_bond_length_angstrom": 2.013, "formation_energy_ev_per_atom": -3.37, "bulk_modulus_gpa": 93.762, "shear_modulus_gpa": 45.809, "failures": [], "structure_from_the_learned_potential": {"cubic_cell_side_angstrom": 10.578, "positions_angstrom": {"O": [[7.452, 7.112, 2.387], [10.073, 7.887, 2.81], [6.944, 7.62, 8.016], [5.967, 8.232, 0.091], [4.921, 1.281, 8.479], [9.902, 3.526, 0.807], [5.609, 5.69, 1.09], [7.975, 5.103, 0.542], [6.008, 10.17, 2.524], [2.179, 5.663, 7.41], [7.535, 1.759, 8.276], [0.231, 1.135, 2.572], [9.723, 4.448, 6.126], [6.676, 10.094, 6.791], [2.008, 6.784, 3.005], [8.613, 7.168, 10.065], [3.596, 10.094, 3.378], [8.174, 1.633, 5.71], [7.584, 2.164, 0.453], [3.868, 3.779, 5.844], [5.304, 1.444, 4.94], [6.752, 4.498, 3.376], [10.005, 6.273, 8.208], [6.154, 0.221, 10.52], [10.091, 2.27, 7.405], [1.084, 4.062, 2.883], [4.092, 5.243, 3.437], [0.773, 4.579, 9.451], [1.741, 2.386, 0.316], [6.146, 3.969, 9.014], [4.917, 6.53, 6.487], [2.996, 8.108, 0.949], [1.038, 2.504, 5.175], [4.911, 2.845, 0.267], [8.206, 8.439, 6.064], [6.738, 6.932, 4.781], [4.651, 8.808, 7.848], [6.458, 1.991, 2.665], [8.858, 9.881, 4.059], [8.295, 9.663, 9.065], [3.12, 5.306, 0.517], [2.693, 0.227, 6.105], [1.402, 5.064, 5.048], [10.225, 10.425, 6.457], [2.524, 7.898, 6.166], [10.066, 1.016, 10.095], [0.199, 6.152, 0.781], [2.362, 7.341, 9.151], [0.183, 8.927, 9.11], [9.602, 5.558, 3.684], [4.44, 5.948, 8.844], [0.588, 9.453, 1.009], [4.79, 7.585, 2.666], [8.975, 2.994, 3.564], [3.309, 2.494, 3.326], [8.952, 3.96, 8.862], [10.375, 7.297, 5.718], [6.846, 3.845, 6.395], [4.768, 9.142, 5.372], [3.437, 3.749, 8.989], [2.884, 10.134, 9.758], [8.707, 10.107, 1.431], [1.127, 9.541, 4.076], [3.983, 0.775, 1.266], [1.798, 1.668, 8.222]], "Sc": [[6.888, 2.773, 4.625], [4.621, 9.297, 1.288], [8.761, 7.474, 4.295], [7.937, 3.57, 1.847], [6.318, 9.398, 9.013], [0.203, 2.626, 9.308], [3.331, 1.586, 9.884], [9.021, 8.062, 8.061], [4.88, 0.419, 6.614], [5.057, 4.605, 7.323]], "Ta": [[0.92, 1.294, 6.612], [0.445, 5.846, 6.58], [6.17, 8.072, 6.313], [9.559, 5.414, 10.03], [2.923, 4.076, 4.323], [2.8, 9.311, 4.973], [10.383, 9.88, 2.73], [4.61, 1.108, 3.012]], "Ti": [[8.497, 10.42, 5.787], [3.436, 6.594, 1.897], [7.156, 0.555, 1.443], [1.821, 8.825, 10.149], [8.294, 3.072, 7.353], [0.665, 2.681, 1.674], [10.28, 3.887, 4.401], [9.678, 9.947, 10.269], [2.442, 5.252, 9.291], [4.866, 4.56, 10.319], [0.351, 6.254, 2.553], [5.996, 6.137, 3.26], [7.097, 6.879, 0.648], [3.574, 7.316, 7.685], [6.316, 2.119, 9.589]]}}, "structure_relaxed_by_dft": {"cubic_cell_side_angstrom": 10.505, "positions_angstrom": {"O": [[7.398, 7.049, 2.417], [9.869, 7.941, 2.925], [7.085, 7.62, 7.588], [6.04, 8.09, 10.409], [4.982, 1.117, 8.523], [9.95, 3.53, 0.818], [5.763, 5.543, 1.118], [8.142, 5.107, 0.73], [5.848, 9.972, 2.548], [2.313, 5.421, 7.434], [7.555, 1.792, 8.348], [0.504, 1.12, 2.421], [9.893, 4.579, 6.103], [6.438, 10.043, 6.666], [2.037, 7.276, 3.323], [8.626, 7.062, 9.91], [3.278, 10.014, 3.446], [7.795, 1.85, 5.651], [7.59, 2.078, 0.727], [4.208, 3.694, 5.666], [4.908, 1.205, 5.018], [6.739, 4.355, 3.423], [10.298, 6.261, 8.269], [6.248, 0.145, 0.067], [10.013, 2.278, 7.226], [1.304, 4.152, 2.882], [4.032, 5.299, 3.403], [0.909, 4.495, 9.561], [1.778, 2.35, 0.247], [6.18, 3.914, 9.14], [4.79, 6.424, 6.479], [2.951, 8.118, 0.947], [1.322, 2.55, 5.152], [4.928, 2.7, 0.395], [7.615, 8.774, 5.042], [6.56, 6.599, 4.783], [4.616, 8.717, 7.776], [6.318, 1.855, 2.92], [8.602, 0.16, 3.561], [8.3, 9.581, 8.818], [3.192, 5.329, 0.659], [2.383, 10.379, 6.07], [1.562, 5.197, 4.996], [9.834, 10.489, 6.17], [2.087, 7.618, 6.251], [9.948, 1.067, 9.952], [0.354, 6.253, 0.908], [2.337, 7.227, 9.133], [0.246, 8.934, 8.912], [9.643, 5.524, 3.602], [4.47, 5.943, 8.889], [0.544, 9.374, 0.925], [4.812, 7.532, 2.492], [9.352, 2.938, 3.483], [3.408, 2.559, 3.164], [8.992, 4.009, 8.809], [9.838, 7.346, 5.972], [6.787, 3.979, 6.526], [4.394, 8.795, 5.29], [3.536, 3.688, 9.021], [2.918, 10.011, 9.581], [8.623, 9.858, 1.25], [0.775, 9.565, 4.157], [3.896, 0.61, 1.248], [1.799, 1.588, 8.035]], "Sc": [[6.231, 2.855, 4.86], [4.697, 9.194, 1.041], [8.528, 7.168, 4.278], [8.077, 3.538, 2.022], [6.355, 9.439, 8.814], [0.274, 2.6, 9.143], [3.371, 1.507, 9.873], [9.103, 7.918, 7.938], [4.472, 0.188, 6.7], [5.019, 4.57, 7.431]], "Ta": [[0.902, 1.196, 6.438], [0.655, 6.045, 6.55], [6.032, 8.051, 6.068], [9.659, 5.344, 10.041], [2.975, 4.01, 4.302], [2.457, 8.882, 4.734], [10.192, 9.956, 2.618], [4.485, 0.94, 3.045]], "Ti": [[8.181, 0.074, 5.44], [3.336, 6.688, 1.989], [7.187, 0.478, 1.757], [1.789, 8.774, 10.038], [8.234, 3.077, 7.324], [0.824, 2.755, 1.678], [10.437, 3.926, 4.436], [9.604, 9.908, 10.069], [2.524, 5.236, 9.346], [4.898, 4.422, 10.378], [0.403, 6.467, 2.662], [5.94, 5.965, 3.158], [7.151, 6.803, 0.632], [3.559, 7.201, 7.636], [6.371, 1.995, 9.728]]}}, "run_times": ["melt and quench on the learned potential PET-MAD-S 1.6 (with VASP's single points, to correct its pressure), 6 runs (98 to 104 atoms): 3,354 to 4,027 s each on 4 vCPUs (Intel Xeon).", "r²SCAN+rVV10 relaxation in VASP, 6 runs (98 to 104 atoms): 282 to 7,412 s each on 16 vCPUs (AMD EPYC, Intel Xeon).", "r²SCAN response to a field in VASP, 4 runs (98 to 104 atoms): 1,078 to 4,043 s each on 16 vCPUs (AMD EPYC, Intel Xeon).", "r²SCAN+rVV10 force constants in VASP, 4 runs (98 to 104 atoms): 746 to 2,977 s each on 16 vCPUs (AMD EPYC, Intel Xeon).", "r²SCAN+rVV10 elastic constants in VASP, 5 runs (98 to 104 atoms): 978 to 2,597 s each on 16 vCPUs (AMD EPYC, Intel Xeon).", "HSE06 levels in VASP, 4 runs (98 to 104 atoms): 201 to 314 s each on 16 vCPUs (AMD EPYC, Intel Xeon).", "r²SCAN optical spectrum in VASP, 4 runs (98 to 104 atoms): 953 to 1,501 s each on 16 vCPUs (AMD EPYC).", "r²SCAN+rVV10 elastic constants in VASP, with no result: 1,032 s on 16 vCPUs (Intel Xeon)."]}